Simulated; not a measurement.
{"material": "amorphous Zn₄₂Ga₂₉Ge₂₉ oxide", "nominal_atomic_percent": {"Ga": 11.91, "Ge": 11.91, "O": 58.93, "Zn": 17.25}, "how_its_cells_were_made": "The learned potential PET-MAD-S 1.6 cooled 6 melts of about 101 atoms (starting temperature 3200 to 3900 K) at 71 to 86 K/ps, with its pressure corrected to DFT's, to 45% of their starting temperature, and then to 300 K in a few ps. VASP, in r²SCAN+rVV10 without spin, then relaxed each glass's atoms and volume at 0 K. Springs kept the hot anions from pairing. So fast a quench leaves more disorder than a real glass has, and the composition may really crystallise or unmix.", "cell": "Number 2 of 6. One cell's values scatter about the glass's.", "atoms_in_the_cell": {"Ga": 12, "Ge": 12, "O": 60, "Zn": 18}, "structure": {"method": "A learned potential's quench, last relaxed in r²SCAN+rVV10 by our DFT code.", "cubic_cell_side_angstrom": 10.786, "positions_angstrom": {"Ga": [[6.34, 9.75, 1.39], [1.8, 1.02, 5.96], [2.36, 2.61, 8.81], [5.56, 2.7, 8.05], [6.51, 4.39, 10.26], [1.97, 7.6, 4.6], [0.65, 5.28, 10.36], [10.14, 1.81, 8.08], [5.99, 6.81, 1.85], [10.74, 4.25, 6.25], [4.87, 4.19, 2.52], [4.94, 6.28, 5.08]], "Ge": [[8.74, 5.95, 1.11], [8.94, 9.94, 6.85], [1.96, 5.37, 2.38], [4.56, 7.65, 8.57], [3.24, 3.67, 5.99], [6.74, 2.87, 4.99], [0.62, 8.43, 9.63], [1.09, 10.42, 3.36], [3.98, 9.54, 5.42], [6.81, 8.2, 6.7], [9.19, 2.66, 0.24], [9.92, 7.41, 5.99]], "O": [[7.77, 1.55, 4.28], [5.88, 5.96, 3.48], [10.59, 9.48, 2.67], [2.19, 5.67, 0.68], [4.81, 3.57, 9.92], [10.42, 3.29, 4.77], [1.17, 1.75, 7.56], [9.83, 3.53, 7.71], [0.52, 0.69, 4.65], [7.81, 7.35, 1.79], [10.04, 4.12, 10.72], [5.62, 5.16, 1.07], [5.65, 0.7, 1.41], [4.2, 9.26, 9.29], [8.03, 10.21, 8.32], [9.74, 8.64, 10.18], [6.35, 7.75, 8.41], [0.96, 7.12, 6.0], [3.81, 7.74, 4.85], [4.65, 4.54, 5.56], [3.84, 2.72, 1.88], [7.84, 5.88, 10.36], [6.56, 6.75, 5.81], [3.69, 2.92, 7.52], [0.98, 3.94, 2.44], [7.44, 2.94, 0.28], [2.21, 9.39, 4.25], [6.76, 4.13, 8.39], [3.42, 5.13, 3.28], [7.56, 9.57, 5.72], [9.69, 5.74, 6.58], [8.53, 4.86, 2.46], [9.41, 0.87, 6.7], [7.47, 9.95, 2.81], [9.29, 2.03, 1.88], [2.71, 2.35, 4.94], [1.67, 8.58, 0.29], [0.75, 6.72, 9.09], [2.84, 1.24, 9.85], [5.98, 2.08, 6.31], [9.66, 1.38, 9.85], [6.01, 3.02, 3.38], [1.88, 4.3, 9.28], [8.59, 7.92, 7.28], [7.16, 9.49, 10.57], [1.79, 4.62, 6.36], [1.04, 9.61, 8.48], [10.41, 6.42, 0.88], [4.3, 6.76, 10.06], [3.71, 6.77, 7.35], [5.06, 8.38, 1.57], [9.17, 7.21, 4.38], [2.16, 0.63, 2.41], [7.73, 4.23, 5.38], [5.61, 1.23, 9.1], [4.77, 10.56, 4.22], [1.31, 6.85, 3.07], [2.97, 10.52, 6.54], [10.27, 9.2, 5.96], [5.2, 9.11, 6.67]], "Zn": [[4.18, 0.89, 2.7], [8.18, 4.65, 7.29], [2.75, 10.47, 8.68], [6.69, 10.7, 4.44], [1.89, 6.23, 7.57], [8.87, 10.38, 10.08], [7.8, 5.79, 4.2], [7.97, 7.78, 9.64], [9.92, 3.65, 2.96], [9.58, 1.59, 4.9], [3.57, 8.28, 0.31], [4.57, 1.75, 10.75], [3.59, 4.98, 10.23], [8.76, 8.67, 3.23], [6.11, 10.25, 9.0], [7.22, 1.89, 2.15], [2.15, 2.52, 2.91], [0.44, 7.98, 1.66]]}}, "density": {"method": "The volume that VASP's r²SCAN+rVV10 gave after the learned potential's quench.", "known_error": "It was 4% from the measured density (root mean square) in 45 oxide glasses and dense films.", "g_per_cm3": 5.09}, "thermal_conductivity": {"method": "Calculated by the harmonic theory of Allen and Feldman, in r²SCAN+rVV10 without spin, by our plane-wave PAW DFT code. That relaxed the cell's atoms again at its volume, to 0.003 eV/Å, and found its force constants by perturbation theory, at 500 eV and Γ. They were interpolated to 4×4×4 wavevectors, with the long-ranged forces of the Born charges. A mode's diffusivity sums its couplings to the others by the heat flux, and we gave that sum's delta function a Gaussian's standard deviation of 1 meV, which is four spacings of the lower half of the modes. The modes have Bose–Einstein statistics, and the structure is frozen at every temperature. Anharmonicity, the long free paths of sound waves, any electrons' heat and a film's interfaces are left out.", "known_error": "It usually reads low, and it failed its check on films. For about 55 bulk oxide glasses at room temperature, it gave a median 0.8 of the measured value, and 0.65 to 1.1 for eight in ten. About a quarter of those were measured as diffusivities, which we multiplied by our own heat capacities. For 19 oxide and nitride films the median was 0.8 too, but that range was 0.5 to 1.6, and it predicted the changes between one laboratory's films no better than assuming none. In–Zn and In–Ga–Zn oxides read 0.45 to 0.75, and no oxide of Hf or Zr could be checked. Other temperatures are nearly unchecked, and the cold values can be much lower still, as Si₃N₄'s was at 100 K.", "at_300_k_w_per_m_k": 0.773, "along_x_y_and_z_at_300_k_w_per_m_k": [0.789, 0.824, 0.705], "by_temperature_w_per_m_k": {"100 K": 0.464, "150 K": 0.597, "200 K": 0.679, "250 K": 0.734, "300 K": 0.773, "400 K": 0.82, "500 K": 0.847, "600 K": 0.863}}, "dielectric_response": {"method": "Perturbation theory in r²SCAN+rVV10 by our DFT code, on a shifted 2×2×2 mesh, with the ions' part from the harmonic modes at Γ. One soft mode can dominate that part in a cell.", "known_error": "These weren't themselves checked against measurements. In 356 oxide cells both constants were a median 2% above those of a method in VASP, whose static constant erred by about 25% against measured oxides. That one was 1.6 to 1.8 times too high for five of nine films with much La or Zr, and only 0.4 to 0.6 of the four highest measured constants, those of Nb₂O₅, SrTa₂O₆, LaLuO₃ and a bismuth borate.", "electronic_dielectric_constant": 3.56, "static_dielectric_constant": 11.5, "mean_born_charges_e": {"Ga": 2.93, "Ge": 3.36, "O": -1.91, "Zn": 2.17}}, "run_times": ["r²SCAN+rVV10 relaxation, perturbation theory with a field and Allen–Feldman sums in our DFT code (102 atoms): 632 s on 16 vCPUs (AMD EPYC)."]}